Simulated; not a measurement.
{"formula": "YCoGe", "space_group": "Pnma", "property": "vacancy", "of": {"defect": "Y vacancy", "charge": 0}, "method": {"name": "r²SCAN supercell, relaxed in a fixed cell", "program": "dft", "known_error": "In 25 pure metals the vacancy's energy was 0.3 eV from the measured one on average and up to 1.1 eV off; no alloy or metallic compound was checked, and of magnetic compounds only two oxides, whose O vacancies were 0.3 and 0.9 eV too high."}, "notes": ["It is in an antiferromagnetic supercell of 48 atoms that repeats every 10.1 Å.", "In the compound the chemical potential of Y is at most its element's, and wherever it is lower, the vacancy costs less by as much.", "The remaining notes are on the crystal's structure and ground state.", "A real form can lie above another if it is made at high pressure or temperature. DFT can also misrank two forms, as r²SCAN puts rutile above anatase, and hcp Co above bcc.", "r²SCAN puts the magnetic metals Cr, Fe and Co too low in energy beside many of their compounds, so one that has been made can seem unstable, most of all where that element is among its competing phases.", "A non-collinear magnetic order, of which none was calculated, may be lower.", "r²SCAN can give a metal moments that are too large, or that the real one lacks, and can choose the wrong order."], "caution": "The crystal's structure or ground state is in some doubt; see the notes after the results.", "values": {"formation_energy_with_its_atom_put_in_its_element_eV": 3.48, "the_same_with_no_atom_moved_eV": 3.76, "element_as": "hcp Y (space group P6_3/mmc, ferromagnetic in r²SCAN, unlike the real metal; the moments lower that metal by about 40 meV per Y atom)", "change_of_net_moment_muB": 0.6}, "structure": {"cell": {"a": 6.978, "b": 4.244, "c": 7.235}, "sites": [["Y", "4c", 0.0136, 0.25, 0.2017], ["Co", "4c", 0.3448, 0.25, 0.9374], ["Ge", "4c", 0.2041, 0.25, 0.6003]], "relaxed_in": "r²SCAN", "starting_structure": "a calculated one from the Materials Project"}, "ground_state": {"method": "r²SCAN", "program": "dft", "energy_above_hull_meV_per_atom": 26, "magnetic_order": "antiferromagnetic"}, "notes_on_the_results": {"notes": ["Relaxing moves the nearest atoms: 5 Co by between 0.18 Å inwards and 0.07 Å outwards; 6 Ge by between 0.03 Å inwards and 0.08 Å outwards.", "A learned potential (PET-OMat) gave DFT its first guess, and found no other low minimum by pushing the atoms around this vacancy.", "The remaining notes are on the crystal's structure and ground state.", "Another structure of this formula, one built by analogy with a form of CeCoGe, in space group P4/nmm, lies 19 meV per atom below the crystal.", "In its magnetic order, a distortion strains the crystal by up to 0.4% and shifts atoms by up to 0.02 Å, which is averaged out in the structure that is given."]}, "run_times": {"this_property": ["The learned potential PET-OMat, relaxations of a supercell with a vacancy (47 atoms, 1 defect position): 21 s on 16 vCPUs (Intel Xeon).", "r²SCAN relaxation in a fixed cell, 2 runs (16 k-points, spin-polarised): 99 s (47 atoms, 5 steps) and 2.4 min (48 atoms, 4 steps) on 16 vCPUs.", "r²SCAN single point (24 atoms, 336 k-points, spin-polarised): 6 s on one H100 GPU.", "r²SCAN single point (24 atoms, 32 k-points, spin-polarised): 1.9 min on 4 vCPUs (AMD EPYC 7R43).", "r²SCAN single point, 2 runs (47 atoms, spin-polarised): 2.2 min (16 k-points) and 12 min (168 k-points) on 16 vCPUs (Intel Xeon).", "Together these used 5.1 vCPU-hours and 6 s of an H100.", "Its runs, timed or not, include those on the perfect crystal, but not any shared ones behind its element's energy."]}}